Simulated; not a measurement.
{"formula": "In3GaP4", "space_group": "P-43m", "property": "surface energy and band edges", "of": {"face": "(2 1 0)", "terminations": ["half a plane of P, with 2 In at 0.56 Å beneath it as cut", "half a plane of P, with P at 0.12 Å and InGa at 0.73 Å beneath it as cut"]}, "method": {"name": "r²SCAN on a slab, with HSE06 for the band edges that are marked so", "program": "dft", "known_error": "We haven't tested such a face's values against measurement."}, "notes": ["The cut leaves half of one plane on each side, and a face that ends in a whole plane can have very different values.", "The cut breaks 8.7 In–P (2.55 Å) and 2.0 Ga–P (2.40 Å) bonds per nm², for the two new faces together.", "The slab's two sides differ, so its energy and stress are their means, and any pair of numbers is in the order of the terminations.", "The slab is bare and stoichiometric. A learned potential (PET-OMat) chose its cut and starting positions, from which r²SCAN relaxed it, with its middle held. A reconstruction may have been missed.", "The remaining notes are on the crystal's structure and ground state.", "The gap in r²SCAN is typically 20 to 30% too narrow, by our tests."], "caution": "Some of these results are doubtful; see the notes after them.", "structure": {"cell": {"a": 5.792}, "sites": [["In", "3c", 0, 0.5, 0.5], ["Ga", "1a", 0, 0, 0], ["P", "4e", 0.2388, 0.2388, 0.2388]], "relaxed_in": "r²SCAN", "starting_structure": "a calculated one from the Alexandria database", "slab": {"atoms": 96, "thickness_A": 15.5, "surface_cell": {"a": 11.58, "b": 12.95, "gamma": 90.0}}}, "values": {"mean_surface_energy_J_per_m2": 1.01, "ionisation_energy_eV": null, "electron_affinity_eV": null, "mean_tensile_surface_stress_averaged_over_directions_N_per_m": 1.1, "outer_atoms_move_out_from_slab_middle_A": [{"P": -0.22}, {"P": 0.21}]}, "ground_state": {"method": "r²SCAN", "program": "dft", "energy_above_hull_meV_per_atom": 19, "magnetic_order": "none"}, "notes_on_the_results": {"notes": ["Once relaxed, the slab seems to have an electric field inside, which tilts its levels from one face to the other. So its levels are unreliable, and aren't given as values.", "Relaxing forms new P–P bonds of 2.25 Å.", "It moves In atoms by up to 2.3 Å, so the values are of a face that has rearranged, and may no longer end as it was cut.", "The slab has a gap of at most 0.2 eV, because its faces have states of their own or charge passes between them. Moments or a larger reconstruction could widen the gap and lower the energy.", "Another cut of this face gives 0.96 J/m², as the mean of its two sides.", "Another cut of this face gives 1.02 J/m²."]}, "run_times": {"this_property": ["The learned potential PET-OMat, first guess at the structure, which DFT may not use (8 atoms): 8 s on 4 vCPUs (Intel Xeon).", "The learned potential PET-OMat, screening and relaxations of candidate slabs, 3 runs (at most 128 atoms): from 53 s (1 face) to 4.1 min (9 faces) on 16 vCPUs (Intel Xeon), summing to 6.0 min.", "r²SCAN single point, 18 runs: from 15 s (40 atoms, 12 k-points, cell with vacuum) to 5.8 min (96 atoms, 25 k-points, cell with vacuum) on 16 vCPUs (AMD EPYC), summing to 22 min.", "r²SCAN single point, 13 runs: from 5 s (8 atoms, 80 k-points) to 61 s (32 atoms, 8 k-points, cell with vacuum) on 4 vCPUs, summing to 4.5 min.", "r²SCAN relaxation in a fixed cell, 2 runs (24 atoms, cell with vacuum): 22 s (9 k-points, 4 steps) and 49 s (6 k-points, 5 steps) on 4 vCPUs (Intel Xeon).", "r²SCAN relaxation in a fixed cell, 8 runs (cell with vacuum): from 9 s (32 atoms, 9 k-points, 2 steps) to 6.0 min (96 atoms, 12 k-points, 6 steps) on 16 vCPUs (AMD EPYC), summing to 15 min.", "r²SCAN relaxation in a fixed cell (32 atoms, 6 k-points, cell with vacuum, 8 steps): 4 s on one H100 GPU.", "r²SCAN single point with band energies, 5 runs (cell with vacuum): from 27 s (32 atoms, 16 k-points, bands at 20 k-points) to 7.3 min (96 atoms, 25 k-points, bands at 14 k-points) on 16 vCPUs (AMD EPYC), summing to 12 min.", "r²SCAN single point with band energies, 2 runs (8 atoms, bands at 1 k-point): 4 s (5×5×5 k-mesh) and 4 s (32 k-points) on 4 vCPUs (AMD EPYC).", "HSE06 single point with band energies (8 atoms, 5×5×5 k-mesh, bands at 2 k-points): 61 s on 16 vCPUs (Intel Xeon).", "HSE06 single point, 3 runs (cell with vacuum): from 2.9 min (24 atoms, 9 k-points) to 3.2 min (24 atoms, 6 k-points) on 16 vCPUs (AMD EPYC), summing to 8.9 min.", "HSE06 single point, 2 runs (64 atoms, cell with vacuum): 27 min (4 k-points) and 28 min (2 k-points) on 32 vCPUs (AMD EPYC).", "Together these used 47 vCPU-hours and 4 s of an H100.", "These runs were for 6 cuts of its faces together."]}}